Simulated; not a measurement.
{"material": "PdSe₂ on In₂Se₃-oct", "family": "stacked monolayers of unlike semiconductors", "design": {"first": "In2Se3-oct", "second": "PdSe2"}, "what": "The band offsets of one monolayer on another. The barrier for an electron is the second sheet's conduction edge less the first's, and for a hole the first's valence edge less the second's. Where a sheet's two faces are of different elements, the one named last faces the other sheet. A polar sheet's free structure may be given either way up. No sheet's stability was tested. Structures are Cartesian, in Å.", "method": "The programs are VASP 6.6.1 (our patched build r9) and our DFT code, both without spin polarisation. Each free sheet is relaxed in r²SCAN+rVV10 in VASP, within its structure type, after a rough relaxation in PBEsol. Its band edges against the vacuum are from HSE06 in VASP, plus a shift by spin–orbit coupling. Its r²SCAN edges, which are given for comparison, are also VASP's, without the coupling. For In₂Se₃-oct, the spin–orbit shift is from r²SCAN in VASP. The rise in the vacuum level across In₂Se₃-oct is from HSE06 in VASP, without the coupling. For PdSe₂, the spin–orbit shift is from r²SCAN in VASP. A slightly strained common cell gives the spacing, the binding and the dipole that joining makes, which is added to the offsets. The stack is relaxed in r²SCAN+rVV10 in VASP, with no dipole correction, and then in our DFT code, with a dipole correction, to forces of 0.03 eV/Å. Its binding and dipole are from single points in r²SCAN+rVV10 in our DFT code, with a dipole correction and without spin–orbit coupling. The common cell stands for a twisted or incommensurate stack, on which the spacing and binding depend. The sheets' mixing of states and screening of each other are left out, as are excitons, and an alloy is one ordered cell. The check against measurements used only VASP, with spin–orbit shifts from r²SCAN, so the steps in our DFT code are untested against measurement.", "check_against_measurements": {"summary": "No barrier for electrons was scored against a measurement in this family. Five between dichalcogenides of Mo, W or Pt were missed by 0.07 eV on average (Baranowski 2017, Li 2021, Catanzaro 2023, Zhao 2024, Zhang 2025). The one that was found for another sheet, from MoS₂ into BN, is converted from two measurements for holes that disagree (Xing 2020, Huberich 2026), and the calculation is 1.3 eV under their mean. The barrier for holes failed its check, mostly through doubtful measurements that it missed by up to 2.8 eV, as from WSe₂ into SnS₂ (Zribi 2019). It was 0.4 to 0.5 eV too small into BN from three dichalcogenides (Ulstrup 2019, Sushko 2020, Magorrian 2022), and 0.4 too large from MoSe₂ into PbI₂ (Xiao 2020). From WS₂ into GaS it is 0.97 eV, against 0.58 for stoichiometric GaS and 0.92 for a sulphur-poor film (Lu 2021). The least change below is a guess from those misses. No binding energy was checked.", "properties": {"barrier for electrons": {"bar": "unchecked", "least_change_taken_as_resolved": "0.6 eV"}}, "failed": {"barrier for holes": "an error in a change of 1.12 eV, against a bar of 0.35 and 1.07 for predicting no change, mostly through three doubtful measurements among nine"}}, "caution": "Some of these results are doubtful; see the notes after them.", "first": {"name": "In2Se3-oct", "formula": "In2Se3", "structure_type": "the polar α form, whose octahedral In is nearer the other sheet for oct, and whose tetrahedral In for tet", "edges_against_the_facing_vacuum_eV": {"r2SCAN": {"valence": -6.705, "conduction": -5.499}, "HSE06": {"valence": -6.989, "conduction": -5.432}, "HSE06_with_spin_orbit_shift": {"valence": -6.934, "conduction": -5.43}}, "edges_in_this_cell's_zone": ["Γ", "Γ"], "gap_eV": 1.504, "least_direct_gap_eV": 1.504, "vacuum_rise_from_far_to_facing_side_eV": 1.433, "before_relaxing": {"symbols": ["Se", "In", "Se", "In", "Se"], "cell": [[4.0348, 0.0, 0.0], [-2.0174, 3.494239, 0.0], [0.0, 0.0, 20.217328]], "positions": [[0.0, 0.0, 7.0], [0.0, 2.329493, 8.199109], [0.0, 2.329493, 10.819109], [2.0174, 1.164746, 12.018218], [0.0, 0.0, 13.217328]]}, "relaxed": {"symbols": ["Se", "In", "Se", "In", "Se"], "cell": [[4.032916, 0.0, 0.0], [-2.016458, 3.492607, 0.0], [0.0, 0.0, 20.744168]], "positions": [[0.0, 0.0, 7.0], [-0.0, 2.328405, 8.237844], [-0.0, 2.328405, 10.748834], [2.016458, 1.164202, 12.42927], [0.0, 0.0, 13.744168]]}}, "second": {"name": "PdSe2", "formula": "PdSe2", "structure_type": "pentagons, like PdSe₂", "edges_against_the_facing_vacuum_eV": {"r2SCAN": {"valence": -5.602, "conduction": -3.962}, "HSE06": {"valence": -6.01, "conduction": -3.734}, "HSE06_with_spin_orbit_shift": {"valence": -6.001, "conduction": -3.749}}, "edges_in_this_cell's_zone": ["0.42 Å⁻¹ from Γ", "0.58 Å⁻¹ from Γ"], "gap_eV": 2.252, "least_direct_gap_eV": 2.351, "vacuum_rise_from_far_to_facing_side_eV": 0.0, "before_relaxing": {"symbols": ["Pd", "Pd", "Se", "Se", "Se", "Se"], "cell": [[5.7498, 0.0, 0.0], [0.0, 5.8793, 0.0], [0.0, 0.0, 15.3986]], "positions": [[0.0, 0.0, 7.6993], [2.8749, 2.93965, 7.6993], [2.242422, -0.67612, 7.0], [-2.242422, 0.67612, 8.3986], [0.632478, 2.26353, 7.0], [-0.632478, -2.26353, 8.3986]]}, "relaxed": {"symbols": ["Pd", "Pd", "Se", "Se", "Se", "Se"], "cell": [[5.646176, 0.0, 0.0], [0.0, 5.847984, 0.0], [0.0, 0.0, 15.520992]], "positions": [[0.0, 0.0, 7.760496], [2.823088, 2.923992, 7.760496], [2.21653, 5.15414, 7.0], [3.429645, 0.693845, 8.520992], [0.606557, 2.230148, 7.0], [5.039618, 3.617837, 8.520992]]}}, "alignment": "type II, with electrons in In₂Se₃-oct and holes in PdSe₂, 0.65 eV apart", "barriers_from_first_into_second_eV": {"electron": 1.606, "hole": -0.858}, "stack": {"principal_strains": [[0.0137, -0.011], [0.0113, -0.0132]], "spacing_A": 3.141, "rigid_binding_meV_per_A2": 15.06, "rise_of_second_sheet_by_the_dipole_eV": -0.075, "before_relaxing": {"symbols": ["Se", "In", "Se", "In", "Se", "Se", "In", "Se", "In", "Se", "Se", "In", "Se", "In", "Se", "Se", "In", "Se", "In", "Se", "Se", "In", "Se", "In", "Se", "Se", "In", "Se", "In", "Se", "Se", "In", "Se", "In", "Se", "Se", "In", "Se", "In", "Se", "Se", "In", "Se", "In", "Se", "Se", "In", "Se", "In", "Se", "Se", "In", "Se", "In", "Se", "Se", "In", "Se", "In", "Se", "Se", "In", "Se", "In", "Se", "Se", "In", "Se", "In", "Se", "Pd", "Pd", "Se", "Se", "Se", "Se", "Pd", "Pd", "Se", "Se", "Se", "Se", "Pd", "Pd", "Se", "Se", "Se", "Se", "Pd", "Pd", "Se", "Se", "Se", "Se", "Pd", "Pd", "Se", "Se", "Se", "Se", "Pd", "Pd", "Se", "Se", "Se", "Se"], "cell": [[8.097402, 0.0, 0.0], [1.433992, 24.416946, 0.0], [0.0, 0.0, 25.54116]], "positions": [[7.928728, 6.97627, 7.0], [5.93249, 5.813558, 8.237844], [5.93249, 5.813558, 10.748834], [5.876266, 8.138982, 12.42927], [7.928728, 6.97627, 13.744168], [5.988715, 3.488135, 7.0], [3.992476, 2.325423, 8.237844], [3.992476, 2.325423, 10.748834], [3.936252, 4.650847, 12.42927], [5.988715, 3.488135, 13.744168], [4.048701, 0.0, 7.0], [3.486454, 23.254234, 8.237844], [3.486454, 23.254234, 10.748834], [1.996239, 1.162712, 12.42927], [4.048701, 0.0, 13.744168], [7.760054, 13.95254, 7.0], [5.763816, 12.789828, 8.237844], [5.763816, 12.789828, 10.748834], [5.707592, 15.115252, 12.42927], [7.760054, 13.95254, 13.744168], [5.820041, 10.464405, 7.0], [3.823802, 9.301693, 8.237844], [3.823802, 9.301693, 10.748834], [3.767578, 11.627117, 12.42927], [5.820041, 10.464405, 13.744168], [3.880027, 6.97627, 7.0], [1.883789, 5.813558, 8.237844], [1.883789, 5.813558, 10.748834], [1.827564, 8.138982, 12.42927], [3.880027, 6.97627, 13.744168], [1.940014, 3.488135, 7.0], [8.041177, 2.325423, 8.237844], [8.041177, 2.325423, 10.748834], [7.984953, 4.650847, 12.42927], [1.940014, 3.488135, 13.744168], [0.0, 0.0, 7.0], [7.535155, 23.254234, 8.237844], [7.535155, 23.254234, 10.748834], [6.04494, 1.162712, 12.42927], [0.0, 0.0, 13.744168], [7.59138, 20.928811, 7.0], [5.595142, 19.766099, 8.237844], [5.595142, 19.766099, 10.748834], [5.538918, 22.091522, 12.42927], [7.59138, 20.928811, 13.744168], [5.651367, 17.440675, 7.0], [3.655128, 16.277964, 8.237844], [3.655128, 16.277964, 10.748834], [3.598904, 18.603387, 12.42927], [5.651367, 17.440675, 13.744168], [3.711353, 13.95254, 7.0], [1.715115, 12.789828, 8.237844], [1.715115, 12.789828, 10.748834], [1.65889, 15.115252, 12.42927], [3.711353, 13.95254, 13.744168], [1.77134, 10.464405, 7.0], [7.872503, 9.301693, 8.237844], [7.872503, 9.301693, 10.748834], [7.816279, 11.627117, 12.42927], [1.77134, 10.464405, 13.744168], [3.542679, 20.928811, 7.0], [1.546441, 19.766099, 8.237844], [1.546441, 19.766099, 10.748834], [1.490216, 22.091522, 12.42927], [3.542679, 20.928811, 13.744168], [1.602666, 17.440675, 7.0], [7.703829, 16.277964, 8.237844], [7.703829, 16.277964, 10.748834], [7.647605, 18.603387, 12.42927], [1.602666, 17.440675, 13.744168], [1.265994, 16.447964, 17.780664], [5.314695, 16.447964, 17.780664], [6.540555, 18.437055, 18.54116], [4.088836, 14.458874, 17.020168], [3.310391, 17.562701, 18.54116], [7.319, 15.333228, 17.020168], [5.553694, 20.517455, 17.780664], [1.504993, 20.517455, 17.780664], [2.730852, 22.506546, 18.54116], [8.376536, 18.528365, 17.020168], [7.598091, 21.632191, 18.54116], [3.509297, 19.402719, 17.020168], [0.787997, 8.308982, 17.780664], [4.836698, 8.308982, 17.780664], [6.062558, 10.298073, 18.54116], [3.610839, 6.319892, 17.020168], [2.832394, 9.423719, 18.54116], [6.841003, 7.194246, 17.020168], [5.075697, 12.378473, 17.780664], [1.026996, 12.378473, 17.780664], [2.252855, 14.367564, 18.54116], [7.898539, 10.389383, 17.020168], [7.120094, 13.49321, 18.54116], [3.0313, 11.263737, 17.020168], [0.31, 0.17, 17.780664], [4.358701, 0.17, 17.780664], [5.58456, 2.159092, 18.54116], [4.566833, 22.597856, 17.020168], [2.354397, 1.284737, 18.54116], [7.796997, 23.47221, 17.020168], [4.5977, 4.239491, 17.780664], [0.548999, 4.239491, 17.780664], [1.774858, 6.228582, 18.54116], [7.420542, 2.250401, 17.020168], [6.642097, 5.354228, 18.54116], [2.553303, 3.124756, 17.020168]]}, "relaxed": {"symbols": ["Se", "In", "Se", "In", "Se", "Se", "In", "Se", "In", "Se", "Se", "In", "Se", "In", "Se", "Se", "In", "Se", "In", "Se", "Se", "In", "Se", "In", "Se", "Se", "In", "Se", "In", "Se", "Se", "In", "Se", "In", "Se", "Se", "In", "Se", "In", "Se", "Se", "In", "Se", "In", "Se", "Se", "In", "Se", "In", "Se", "Se", "In", "Se", "In", "Se", "Se", "In", "Se", "In", "Se", "Se", "In", "Se", "In", "Se", "Se", "In", "Se", "In", "Se", "Pd", "Pd", "Se", "Se", "Se", "Se", "Pd", "Pd", "Se", "Se", "Se", "Se", "Pd", "Pd", "Se", "Se", "Se", "Se", "Pd", "Pd", "Se", "Se", "Se", "Se", "Pd", "Pd", "Se", "Se", "Se", "Se", "Pd", "Pd", "Se", "Se", "Se", "Se"], "cell": [[8.097402, 0.0, 0.0], [1.433992, 24.416946, 0.0], [0.0, 0.0, 25.598717]], "positions": [[7.851433, 6.88806, 6.834224], [5.83614, 5.713767, 8.06654], [5.936152, 5.691002, 10.571198], [5.931308, 8.01381, 12.271594], [7.972534, 6.8463, 13.558919], [5.900817, 3.338695, 6.912993], [3.878773, 2.227307, 8.195938], [4.007642, 2.177643, 10.702144], [3.955822, 4.528117, 12.25715], [5.967889, 3.461757, 13.667029], [3.98024, -0.173175, 7.096758], [3.389993, 23.151835, 8.381934], [3.48049, 23.122781, 10.890603], [2.035229, 1.068986, 12.431512], [4.061832, -0.005995, 13.830768], [7.677601, 13.900737, 7.12889], [5.665332, 12.668644, 8.305292], [5.758219, 12.709998, 10.812712], [5.72146, 14.99998, 12.653053], [7.755139, 13.746239, 13.884103], [5.733588, 10.418565, 6.929515], [3.707102, 9.204726, 8.10384], [3.834007, 9.200885, 10.609049], [3.767577, 11.470774, 12.385884], [5.786902, 10.274201, 13.691456], [3.811877, 6.889271, 6.83394], [1.788222, 5.720124, 8.05631], [1.883863, 5.678264, 10.558502], [1.860463, 7.997292, 12.220434], [3.908502, 6.860435, 13.538376], [1.850564, 3.334877, 6.916671], [7.923315, 2.225946, 8.197372], [8.035255, 2.177847, 10.705397], [7.98109, 4.528932, 12.257138], [1.918583, 3.452443, 13.612646], [-0.077545, -0.173419, 7.097457], [7.438076, 23.148055, 8.394191], [7.530655, 23.138057, 10.907567], [6.089855, 1.080494, 12.49634], [0.040852, -0.017462, 13.833576], [7.511701, 20.770427, 7.263184], [5.492249, 19.64779, 8.532089], [5.604474, 19.655907, 11.043985], [5.563132, 22.017327, 12.633724], [7.577976, 20.894123, 14.02093], [5.58334, 17.331628, 7.281471], [3.561657, 16.149195, 8.484627], [3.64988, 16.192612, 10.996096], [3.620451, 18.511904, 12.713913], [5.637623, 17.30927, 14.039156], [3.634488, 13.889003, 7.134722], [1.604844, 12.669567, 8.295366], [1.690514, 12.702389, 10.802458], [1.650483, 14.991181, 12.601312], [3.683239, 13.726255, 13.816233], [1.673219, 10.411606, 6.931443], [7.750135, 9.194156, 8.116455], [7.871405, 9.213661, 10.622236], [7.806533, 11.492397, 12.446363], [1.753139, 10.254044, 13.652499], [3.463123, 20.764397, 7.265245], [1.439217, 19.648092, 8.531681], [1.525506, 19.654738, 11.044291], [1.480072, 22.013817, 12.62751], [3.527564, 20.89034, 13.946588], [1.525277, 17.32866, 7.28715], [7.605038, 16.147179, 8.499949], [7.684713, 16.20021, 11.014755], [7.669184, 18.516252, 12.796568], [1.628721, 17.288464, 14.011988], [1.332542, 16.65892, 17.796564], [5.381436, 16.70003, 17.857315], [6.605347, 18.689465, 18.571927], [4.159562, 14.765202, 17.049137], [3.341153, 17.796609, 18.614822], [7.38016, 15.594664, 17.027956], [5.614732, 20.727246, 17.683332], [1.566296, 20.718822, 17.670201], [2.798376, 22.68222, 18.438561], [8.418831, 18.729788, 17.01235], [7.648919, 21.854664, 18.433415], [3.589148, 19.540085, 16.980423], [0.852702, 8.535043, 17.566254], [4.897023, 8.52786, 17.580322], [6.148597, 10.499747, 18.288778], [3.651664, 6.517063, 16.947381], [2.882838, 9.676681, 18.304204], [6.90808, 7.375986, 16.874501], [5.152563, 12.614832, 17.615225], [1.101147, 12.599467, 17.570652], [2.288411, 14.532047, 18.505972], [7.98164, 10.624011, 16.752929], [7.190249, 13.668909, 18.429906], [3.140889, 11.521564, 16.790228], [0.393625, 0.371038, 17.687967], [4.433959, 0.376621, 17.68733], [5.667017, 2.346068, 18.460991], [4.631765, 22.822705, 16.917218], [2.417115, 1.464136, 18.516663], [7.885172, 23.67921, 16.906093], [4.67315, 4.442049, 17.712513], [0.61978, 4.457945, 17.708738], [1.808084, 6.468023, 18.460041], [7.513079, 2.474348, 16.94509], [6.693463, 5.58541, 18.454249], [2.645588, 3.304408, 17.004386]]}}, "notes_on_the_results": {"warnings": ["In this cell In₂Se₃-oct ripples by 0.5 Å from crest to trough, in r²SCAN+rVV10. The spacing is between the faces' mean heights, and the binding is against the sheets held in that shape.", "In this cell PdSe₂ ripples by 0.3 Å from crest to trough, in r²SCAN+rVV10. The spacing is between the faces' mean heights, and the binding is against the sheets held in that shape."]}, "run_times": ["relaxation in r²SCAN+rVV10, in our DFT code (106 atoms): 189 s on 16 vCPUs (AMD EPYC).", "single point in r²SCAN+rVV10, in our DFT code, 3 runs (36 to 106 atoms): 31 to 54 s each on 16 vCPUs (AMD EPYC, Intel Xeon)."]}